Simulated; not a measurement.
{"material": "amorphous Al₀.₆P₀.₄O₁.₃₈N₀.₃₅ on GaN", "family": "amorphous insulators on GaN and silicon carbide", "design": {"channel": "GaN", "host": "Al", "guest": "P", "share": 0.4, "nitrogen": 0.2}, "what": "one cell of amorphous Al₀.₆P₀.₄O₁.₃₈N₀.₃₅", "formula": "Al27N15O63P18", "method": "Quenched from the melt with the learned potential PET-MAD, which also gave the vibrations, and relaxed with its cell in r²SCAN (our DFT code). The gap with vibrations is from one snapshot, so its difference from the gap at rest is noisy. A gap is at Γ. It passes over one filled level for every 20 anions, and up to as many empty ones that are spread over fewer than ten atoms. The optical permittivity is from r²SCAN in VASP.", "check_against_measurements": {"summary": "Barriers for holes were compared with 18 photoemission values from three groups, mostly of simple oxides on GaN. A change of insulator within one group's values was 0.63 eV off, against 1.03 eV for predicting no change, but among the metal oxides alone it was hardly better than predicting no change. Barriers for electrons failed the same check (1.6 eV off, no better than no change), and oxynitrides, the interface's own dipole and the other properties are unchecked.", "properties": {"barrier for holes": {"bar": "missed, with an error in a change of 0.63 eV, where 0.5 was allowed and predicting no change gives 1.03", "least_change_taken_as_resolved": "0.65 eV"}}, "failed": {"barrier for electrons": "an error in a change of 1.63 eV, against a bar of 0.50 and 1.60 for predicting no change"}}, "known_limit": "Against 12 measured cases on GaN and SiC, ten of this method's conduction edges were within about 0.8 eV, as often high as low. MgO's was about 3 eV too low, and that of an oxide of Al and Ti 1.5 eV too high. So a change in the barrier for electrons between insulators was no better than predicting none.", "caveats": ["By our own rule, a cell is partly crystallised if its cations' strongest Bragg peak is over half a perfect crystal's. Glassy ones have 0.15 to 0.4 of it, and some lie between.", "The hybrid's gaps of these glasses can miss those of real films by about 2 eV either way. Silica's is 9.9 eV against a measured 8.9 (Afanas'ev and Stesmans, 2000), and MgO's barriers on GaN are 2.3 eV for holes and 0.1 for electrons, against a measured 1.2 and 2.8 (Supardan and colleagues, 2019)."], "quench_ps": 13.8, "partly_crystallised": false, "density_g_cm3": 2.502, "optical_permittivity_zz": 2.538, "gap_ev": {"r2scan": 4.5, "hse06": 5.482, "dielectric_dependent_pbe0": 7.583, "dielectric_dependent_pbe0_with_vibrations": 7.354}, "cations": {"Al": {"anions_around": 4.222, "median_bond_angstrom": 1.799}, "P": {"anions_around": 3.944, "median_bond_angstrom": 1.553}}, "largest_force_left_ev_angstrom": 0.038, "structure_from_learned_potential": {"lattice_angstrom": [[11.884, 0.0, 0.0], [0.0, 11.884, 0.0], [0.0, 0.0, 11.884]], "sites_fractional": [["Al", 0.4141, 0.2696, 0.6332], ["Al", 0.9666, 0.2418, 0.0047], ["O", 0.1528, 0.9119, 0.7401], ["Al", 0.6151, 0.1691, 0.8322], ["N", 0.6862, 0.3604, 0.1006], ["O", 0.2866, 0.373, 0.2532], ["O", 0.0589, 0.8978, 0.4002], ["P", 0.7468, 0.7132, 0.0336], ["P", 0.051, 0.8538, 0.7904], ["O", 0.1687, 0.6348, 0.6397], ["P", 0.115, 0.5617, 0.5483], ["O", 0.467, 0.3311, 0.0907], ["Al", 0.278, 0.93, 0.661], ["N", 0.0977, 0.5186, 0.85], ["N", 0.58, 0.1508, 0.1107], ["N", 0.2819, 0.1525, 0.1339], ["Al", 0.811, 0.4503, 0.0534], ["O", 0.2518, 0.9277, 0.1409], ["N", 0.7577, 0.1721, 0.4849], ["P", 0.9366, 0.3631, 0.2578], ["O", 0.5065, 0.8108, 0.8066], ["O", 0.0104, 0.6457, 0.0155], ["O", 0.8588, 0.8698, 0.4462], ["O", 0.2413, 0.9978, 0.5425], ["O", 0.4127, 0.7865, 0.1538], ["P", 0.3197, 0.83, 0.0788], ["O", 0.0483, 0.7375, 0.2274], ["O", 0.774, 0.5837, 0.0186], ["Al", 0.3759, 0.755, 0.476], ["O", 0.6181, 0.708, 0.0691], ["O", 0.9134, 0.9611, 0.2635], ["Al", 0.4684, 0.93, 0.8776], ["Al", 0.5226, 0.3054, 0.4075], ["O", 0.7345, 0.2099, 0.7591], ["O", 0.467, 0.2293, 0.2942], ["Al", 0.8533, 0.0738, 0.165], ["O", 0.6416, 0.8739, 0.5029], ["O", 0.7313, 0.8637, 0.7208], ["Al", 0.2094, 0.1632, 0.9989], ["P", 0.6615, 0.652, 0.5755], ["O", 0.7523, 0.0355, 0.058], ["O", 0.1415, 0.039, 0.9564], ["O", 0.4818, 0.1878, 0.7568], ["Al", 0.9682, 0.4843, 0.7423], ["O", 0.8167, 0.0075, 0.6089], ["Al", 0.1813, 0.464, 0.2338], ["O", 0.0371, 0.8964, 0.0783], ["P", 0.3608, 0.1374, 0.7847], ["O", 0.4094, 0.0147, 0.2394], ["O", 0.2134, 0.0371, 0.3088], ["N", 0.6308, 0.5854, 0.4688], ["O", 0.8718, 0.3753, 0.7492], ["O", 0.4521, 0.8745, 0.4247], ["P", 0.7815, 0.2327, 0.372], ["O", 0.0442, 0.4272, 0.2801], ["Al", 0.9444, 0.8252, 0.169], ["O", 0.0226, 0.4911, 0.6051], ["O", 0.9162, 0.2086, 0.8643], ["O", 0.589, 0.5186, 0.2738], ["Al", 0.1297, 0.6522, 0.124], ["Al", 0.693, 0.4202, 0.2407], ["Al", 0.3541, 0.4942, 0.5398], ["O", 0.376, 0.4044, 0.6473], ["Al", 0.1344, 0.7069, 0.3473], ["O", 0.9487, 0.276, 0.1632], ["P", 0.0215, 0.6332, 0.8884], ["Al", 0.5613, 0.8034, 0.162], ["O", 0.1169, 0.2801, 0.9835], ["O", 0.4642, 0.4505, 0.4265], ["O", 0.6114, 0.8178, 0.2997], ["O", 0.9358, 0.3977, 0.9905], ["N", 0.5825, 0.0358, 0.9101], ["O", 0.2101, 0.4898, 0.4955], ["O", 0.4479, 0.6536, 0.3616], ["N", 0.8849, 0.3152, 0.3688], ["O", 0.5713, 0.9405, 0.1034], ["N", 0.5925, 0.6616, 0.6854], ["O", 0.7774, 0.1538, 0.2663], ["O", 0.3228, 0.1718, 0.9], ["O", 0.9515, 0.8239, 0.7127], ["O", 0.1507, 0.5004, 0.0893], ["Al", 0.367, 0.2762, 0.1893], ["N", 0.8154, 0.7773, 0.1236], ["P", 0.8554, 0.1163, 0.5563], ["P", 0.025, 0.9932, 0.9944], ["P", 0.6244, 0.0391, 0.0404], ["O", 0.3703, 0.0056, 0.7749], ["O", 0.3653, 0.8873, 0.9735], ["P", 0.289, 0.0397, 0.2055], ["P", 0.8624, 0.2437, 0.7521], ["O", 0.3637, 0.8179, 0.6259], ["O", 0.2007, 0.6075, 0.2594], ["O", 0.9148, 0.6073, 0.818], ["O", 0.2324, 0.7403, 0.0567], ["O", 0.7763, 0.7055, 0.5721], ["O", 0.3446, 0.6411, 0.8006], ["O", 0.0643, 0.6361, 0.4571], ["O", 0.2969, 0.1844, 0.6857], ["O", 0.2442, 0.7926, 0.4068], ["Al", 0.0868, 0.4278, 0.98], ["Al", 0.4324, 0.7044, 0.7035], ["O", 0.4991, 0.2349, 0.5266], ["N", 0.7486, 0.768, 0.9077], ["P", 0.9418, 0.9494, 0.395], ["N", 0.1003, 0.7343, 0.8406], ["Al", 0.646, 0.7652, 0.793], ["O", 0.9466, 0.0674, 0.4533], ["Al", 0.206, 0.6268, 0.7826], ["Al", 0.7736, 0.8675, 0.5748], ["P", 0.5836, 0.2833, 0.059], ["Al", 0.8411, 0.8567, 0.8219], ["N", 0.9204, 0.1912, 0.644], ["N", 0.974, 0.9302, 0.8792], ["O", 0.8424, 0.4546, 0.211], ["O", 0.5954, 0.2743, 0.9314], ["O", 0.6689, 0.317, 0.3518], ["Al", 0.2023, 0.9394, 0.4202], ["N", 0.9612, 0.0936, 0.0556], ["P", 0.5752, 0.897, 0.3957], ["O", 0.5954, 0.0192, 0.3556], ["P", 0.5321, 0.5616, 0.3821], ["Al", 0.5283, 0.0991, 0.2519], ["O", 0.3958, 0.6315, 0.5641]]}, "structure_after_r2scan": {"lattice_angstrom": [[11.815, -0.094, -0.022], [-0.094, 11.75, -0.166], [-0.022, -0.166, 11.973]], "sites_fractional": [["Al", 0.4078, 0.2673, 0.6357], ["Al", 0.9688, 0.2372, 0.0011], ["O", 0.1576, 0.9073, 0.7359], ["Al", 0.6145, 0.169, 0.8352], ["N", 0.685, 0.3641, 0.1028], ["O", 0.2895, 0.3761, 0.2567], ["O", 0.0563, 0.9047, 0.4054], ["P", 0.7473, 0.7146, 0.0284], ["P", 0.0564, 0.8493, 0.7874], ["O", 0.1643, 0.6349, 0.64], ["P", 0.1084, 0.5608, 0.5475], ["O", 0.4643, 0.3347, 0.0949], ["Al", 0.2821, 0.9313, 0.6592], ["N", 0.0999, 0.5154, 0.8492], ["N", 0.5764, 0.1553, 0.1111], ["N", 0.2816, 0.151, 0.1385], ["Al", 0.8114, 0.4506, 0.056], ["O", 0.2535, 0.924, 0.1416], ["N", 0.7548, 0.1832, 0.4928], ["P", 0.9297, 0.3564, 0.2556], ["O", 0.5088, 0.8113, 0.8027], ["O", 0.0145, 0.6445, 0.0162], ["O", 0.8524, 0.8761, 0.4376], ["O", 0.2473, 0.0026, 0.5447], ["O", 0.4211, 0.7894, 0.1529], ["P", 0.3254, 0.8274, 0.08], ["O", 0.0441, 0.7417, 0.2282], ["O", 0.7789, 0.5843, 0.0186], ["Al", 0.372, 0.753, 0.4742], ["O", 0.6172, 0.7081, 0.0592], ["O", 0.9192, 0.9715, 0.2622], ["Al", 0.4692, 0.929, 0.8785], ["Al", 0.5205, 0.3041, 0.4131], ["O", 0.7339, 0.2085, 0.7618], ["O", 0.4696, 0.2283, 0.2961], ["Al", 0.8623, 0.0986, 0.1654], ["O", 0.6361, 0.8709, 0.5033], ["O", 0.7364, 0.8616, 0.7176], ["Al", 0.2128, 0.1605, 0.0028], ["P", 0.6616, 0.6532, 0.5686], ["O", 0.7588, 0.0591, 0.0562], ["O", 0.1508, 0.0312, 0.9554], ["O", 0.4824, 0.1884, 0.7581], ["Al", 0.9697, 0.4836, 0.7429], ["O", 0.8121, 0.0108, 0.6047], ["Al", 0.1833, 0.4627, 0.2293], ["O", 0.04, 0.8902, 0.0731], ["P", 0.3621, 0.1381, 0.7912], ["O", 0.4125, 0.014, 0.238], ["O", 0.2171, 0.0355, 0.3113], ["N", 0.6272, 0.589, 0.4604], ["O", 0.8707, 0.3759, 0.7574], ["O", 0.4475, 0.8729, 0.4212], ["P", 0.7768, 0.2358, 0.3777], ["O", 0.0462, 0.4082, 0.2606], ["Al", 0.9432, 0.8313, 0.1671], ["O", 0.016, 0.4888, 0.6042], ["O", 0.9168, 0.2055, 0.8639], ["O", 0.5785, 0.5145, 0.2702], ["Al", 0.1302, 0.6533, 0.1266], ["Al", 0.6895, 0.4223, 0.2438], ["Al", 0.3468, 0.4906, 0.5369], ["O", 0.3644, 0.4022, 0.6437], ["Al", 0.124, 0.7083, 0.3503], ["O", 0.9227, 0.2582, 0.1628], ["P", 0.0265, 0.6324, 0.8901], ["Al", 0.5717, 0.8056, 0.1591], ["O", 0.1199, 0.2776, 0.985], ["O", 0.4594, 0.448, 0.4276], ["O", 0.6108, 0.8152, 0.2999], ["O", 0.9396, 0.3945, 0.0001], ["N", 0.5853, 0.0352, 0.9136], ["O", 0.2017, 0.4879, 0.4922], ["O", 0.4387, 0.6505, 0.3597], ["N", 0.8858, 0.3152, 0.3701], ["O", 0.5869, 0.9471, 0.1116], ["N", 0.5939, 0.6602, 0.6787], ["O", 0.7676, 0.1506, 0.2756], ["O", 0.3292, 0.1733, 0.9076], ["O", 0.957, 0.8149, 0.7093], ["O", 0.1571, 0.5012, 0.0872], ["Al", 0.3692, 0.2763, 0.1946], ["N", 0.81, 0.7854, 0.1217], ["P", 0.8531, 0.1209, 0.5565], ["P", 0.0319, 0.9879, 0.9922], ["P", 0.6302, 0.0462, 0.0421], ["O", 0.3715, 0.005, 0.7784], ["O", 0.3692, 0.8838, 0.9751], ["P", 0.2913, 0.0383, 0.2078], ["P", 0.8619, 0.2432, 0.755], ["O", 0.3673, 0.8189, 0.6229], ["O", 0.1909, 0.6075, 0.2629], ["O", 0.9183, 0.6072, 0.8201], ["O", 0.2387, 0.7334, 0.059], ["O", 0.7781, 0.7067, 0.5645], ["O", 0.3481, 0.6382, 0.7938], ["O", 0.0558, 0.6349, 0.4589], ["O", 0.2927, 0.1834, 0.6969], ["O", 0.2376, 0.7922, 0.411], ["Al", 0.0905, 0.4265, 0.9789], ["Al", 0.4335, 0.7036, 0.6976], ["O", 0.4938, 0.2338, 0.5295], ["N", 0.752, 0.7654, 0.9026], ["P", 0.9396, 0.9562, 0.3923], ["N", 0.1063, 0.7335, 0.8427], ["Al", 0.6478, 0.7647, 0.7893], ["O", 0.9424, 0.0761, 0.4542], ["Al", 0.2086, 0.624, 0.7802], ["Al", 0.7713, 0.8686, 0.5696], ["P", 0.5797, 0.2868, 0.0607], ["Al", 0.8468, 0.8514, 0.8167], ["N", 0.9215, 0.194, 0.6463], ["N", 0.9794, 0.9274, 0.875], ["O", 0.843, 0.4535, 0.2144], ["O", 0.5909, 0.2762, 0.9338], ["O", 0.6683, 0.3233, 0.3582], ["Al", 0.2031, 0.9423, 0.4234], ["N", 0.9719, 0.091, 0.0536], ["P", 0.5719, 0.8955, 0.3956], ["O", 0.5935, 0.0191, 0.3601], ["P", 0.524, 0.56, 0.3789], ["Al", 0.5345, 0.0974, 0.2514], ["O", 0.3919, 0.6294, 0.5605]]}, "run_times": ["r²SCAN and HSE06 on the channel's crystal in our DFT code (4 atoms): 11 s on 16 vCPUs (Intel Xeon).", "melt, quench and vibrations of the glass with PET-MAD, 6 runs (123 atoms): 1,930 to 3,199 s each on 4 vCPUs (AMD EPYC).", "r²SCAN relaxation of the glass in our DFT code, 4 runs (123 atoms): 199 to 381 s each on 16 vCPUs (Intel Xeon).", "levels of the glass in our DFT code, once with HSE06 and twice with dielectric-dependent PBE0, 4 runs (123 atoms): 286 to 351 s each on 16 vCPUs (Intel Xeon).", "r²SCAN relaxation of the glass in our DFT code, with no result, 2 runs: 347 to 522 s each on 16 vCPUs (Intel Xeon).", "melt and quench of the insulator on the channel with PET-MAD, 10 runs (299 atoms): 943 to 1,891 s each on 16 vCPUs (AMD EPYC, Intel Xeon).", "r²SCAN relaxation of the stack in our DFT code, 10 runs (389 atoms): 384 to 1,148 s each on 16 vCPUs (Intel Xeon)."]}